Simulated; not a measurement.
{"formula": "IrSb2", "space_group": "P2_1/c", "property": "surface energy and band edges", "of": {"face": "(0 0 1)", "termination": "Sb, with Sb at 0.34 Å and Ir at 0.54 Å beneath it as cut"}, "method": {"name": "r²SCAN on a slab, with HSE06 for the band edges that are marked so", "program": "our DFT code", "known_error": "In our tests on ten faces, ionisation energies were on average 0.4 eV off in HSE06 and 0.8 in r²SCAN, and up to 1.1 and 1.7 too low (MgO), and seven faces' affinities 0.3 and 0.4 eV off on average, and up to 0.9 and 1.2; the surface energy is untested."}, "notes": ["The band edges given are the crystal's own.", "The surface stress is rough: in our test on one face of a metal, it went from 0.8 to 1.9 N/m with the mesh and the thickness.", "The cut breaks 9.1 Ir–Sb (2.61 to 2.70 Å) and 2.3 Ir–Ir (3.17 Å) bonds per nm², for the two new faces together.", "The slab is bare and stoichiometric. A learned potential (PET-OMat) chose its cut and starting positions, from which r²SCAN relaxed it, with its middle held. A reconstruction may have been missed.", "The values leave out spin–orbit coupling."], "caution": "Some of these results are doubtful; see the notes after them.", "structure": {"cell": {"a": 6.647, "b": 6.594, "c": 6.746, "beta": 114.76}, "sites": [["Ir", "4e", 0.2287, 0.0007, 0.21], ["Sb", "4e", 0.1555, 0.6372, 0.3225], ["Sb", "4e", 0.3505, 0.1338, 0.6223]], "relaxed_in": "r²SCAN", "starting_structure": "a calculated one from the Materials Project", "slab": {"atoms": 36, "thickness_A": 18.4, "surface_cell": {"a": 6.59, "b": 6.65, "gamma": 90.0}}}, "values": {"surface_energy_J_per_m2": 1.09, "ionisation_energy_eV": 4.75, "electron_affinity_eV": 4.19, "ionisation_energy_hse06_eV": 4.78, "electron_affinity_hse06_eV": 4.01, "work_function_eV": 4.61, "gap_at_face_eV": 0.0, "tensile_surface_stress_averaged_over_directions_N_per_m": -0.5, "outer_atoms_move_out_from_slab_middle_A": {"Sb": -0.26}}, "ground_state": {"method": "r²SCAN", "program": "our DFT code", "energy_above_hull_meV_per_atom": 0, "magnetic_order": "none"}, "notes_on_the_results": {"notes": ["The face has states of its own at the Fermi level. Moments or a larger reconstruction could open a gap and lower the energy.", "The band edges in HSE06 rest on its gap for the crystal, of 0.76 eV. In our tests on eight semiconductors of Ru or Ir, HSE06's gaps were 0.3 eV wider than measured on average, and r²SCAN's were the nearer in six.", "HSE06 was run on a mesh that is coarse for a slab with no gap, so its band edges are less sure.", "The remaining notes are on the crystal's structure and ground state.", "An estimate puts this formula's other structure higher. It rests on a stored DFT result in ABINIT's r²SCAN, shifted by a fit to the scale of our DFT code's r²SCAN. Only the shift depends on a structure that a learned potential relaxed.", "Without spin–orbit coupling, a narrow gap in r²SCAN of a compound of Sb, Te, Hg or Tl can be too wide as well as too narrow."]}, "run_times": {"this_property": ["The learned potential PET-OMat, first guess at the structure, which DFT may not use (12 atoms): 12 s on 4 vCPUs (AMD EPYC).", "The learned potential PET-OMat, screening and relaxations of candidate slabs, 3 runs (at most 128 atoms): from 29 s (1 face) to 3.0 min (14 faces) on 16 vCPUs (Intel Xeon), summing to 4.2 min.", "Our DFT code, r²SCAN relaxation in a fixed cell, 11 runs (cell with vacuum): from 22 s (24 atoms, 16 k-points, 6 steps) to 77 s (36 atoms, 36 k-points, 4 steps) on 16 vCPUs (AMD EPYC), summing to 7.9 min.", "Our DFT code, r²SCAN single point, 11 runs: from 14 s (24 atoms, 25 k-points, cell with vacuum) to 76 s (12 atoms, 891 k-points) on 16 vCPUs, summing to 8.0 min.", "Our DFT code, r²SCAN single point, 5 runs: from 20 s (24 atoms, 9 k-points, cell with vacuum) to 35 s (24 atoms, 12 k-points, cell with vacuum) on 4 vCPUs, summing to 2.3 min.", "Our DFT code, r²SCAN single point with band energies, 2 runs (36 atoms, cell with vacuum): 59 s (81 k-points, bands at 16 k-points) and 64 s (25 k-points, bands at 20 k-points) on 16 vCPUs (AMD EPYC).", "Our DFT code, r²SCAN single point with band energies, 2 runs (12 atoms, bands at 1 k-point): 11 s (64 k-points) and 28 s (72 k-points) on 4 vCPUs.", "Our DFT code, HSE06 single point with band energies (12 atoms, 64 k-points, bands at 8 k-points): 49 s on 16 vCPUs (AMD EPYC).", "Our DFT code, HSE06 single point, 4 runs (24 atoms, cell with vacuum): from 56 s (12 k-points) to 2.2 min (16 k-points) on 16 vCPUs, summing to 6.3 min.", "Together these used 8.0 vCPU-hours.", "These runs were for 4 cuts of its faces together."]}}